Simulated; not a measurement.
{"material": "amorphous Y₀.₈Si₀.₂O₁.₁₆N₀.₂₉ on 4H-SiC", "family": "amorphous insulators on GaN and silicon carbide", "design": {"channel": "4H-SiC", "host": "Y", "guest": "Si", "share": 0.2, "nitrogen": 0.2}, "what": "one periodic stack of amorphous Y₀.₈Si₀.₂O₁.₁₆N₀.₂₉ and 4H-SiC(0001), with two interfaces", "formula": "Y32C120H24N14O55Si128", "method": "Quenched from the melt with the learned potential PET-MAD, and partly relaxed in r²SCAN with the channel's inner planes held. The barriers use this stack's line-up, HSE06 edges for the channel, and dielectric-dependent PBE0 edges for the vibrating glass. The channel is two mirrored halves, whose backs are capped with hydrogen and face each other across a gap.", "check_against_measurements": {"summary": "Barriers for holes were compared with 18 photoemission values from three groups, mostly of simple oxides on GaN. A change of insulator within one group's values was 0.63 eV off, against 1.03 eV for predicting no change, but among the metal oxides alone it was hardly better than predicting no change. Barriers for electrons failed the same check (1.6 eV off, no better than no change), and oxynitrides, the interface's own dipole and the other properties are unchecked.", "properties": {"barrier for holes": {"bar": "missed, with an error in a change of 0.63 eV, where 0.5 was allowed and predicting no change gives 1.03", "least_change_taken_as_resolved": "0.65 eV"}}, "failed": {"barrier for electrons": "an error in a change of 1.63 eV, against a bar of 0.50 and 1.60 for predicting no change"}}, "known_limit": "Against 12 measured cases on GaN and SiC, ten of this method's conduction edges were within about 0.8 eV, as often high as low. MgO's was about 3 eV too low, and that of an oxide of Al and Ti 1.5 eV too high. So a change in the barrier for electrons between insulators was no better than predicting none.", "caveats": ["By our own rule, a cell is partly crystallised if its cations' strongest Bragg peak is over half a perfect crystal's. Glassy ones have 0.15 to 0.4 of it, and some lie between.", "The hybrid's gaps of these glasses can miss those of real films by about 2 eV either way. Silica's is 9.9 eV against a measured 8.9 (Afanas'ev and Stesmans, 2000), and MgO's barriers on GaN are 2.3 eV for holes and 0.1 for electrons, against a measured 1.2 and 2.8 (Supardan and colleagues, 2019)."], "quench_ps": 13.8, "partly_crystallised": false, "strongest_bragg_peak_of_the_cations": 0.288, "barriers_ev": {"electrons": 0.27, "holes": 1.16}, "r2scan_gap_at_one_k_point_ev": 1.339, "largest_force_left_ev_angstrom": 0.187, "structure_from_learned_potential": {"lattice_angstrom": [[9.228, 5.328, 0.0], [-9.228, 5.328, 0.0], [0.0, 0.0, 45.6]], "sites_fractional": [["Si", 0.9988, 0.4962, 0.6033], ["Si", 0.1609, 0.8291, 0.6016], ["Si", 0.9958, 0.9983, 0.601], ["Si", 0.1748, 0.3384, 0.6019], ["Si", 0.345, 0.6665, 0.6016], ["Si", 0.3259, 0.1619, 0.601], ["Si", 0.4944, 0.4967, 0.5984], ["Si", 0.6684, 0.8325, 0.6017], ["Si", 0.4906, 0.9934, 0.6038], ["Si", 0.6575, 0.3309, 0.6034], ["Si", 0.8252, 0.66, 0.6028], ["Si", 0.8276, 0.1601, 0.6046], ["C", 0.1686, 0.6639, 0.589], ["C", 0.3269, 0.9953, 0.5872], ["C", 0.1625, 0.1654, 0.5868], ["C", 0.3309, 0.5002, 0.5842], ["C", 0.5026, 0.8347, 0.587], ["C", 0.4944, 0.3283, 0.5864], ["C", 0.6658, 0.6647, 0.5868], ["C", 0.8316, 0.9994, 0.5869], ["C", 0.6617, 0.1646, 0.5893], ["C", 0.8312, 0.4972, 0.5887], ["C", 0.9931, 0.8279, 0.588], ["C", 0.9987, 0.3301, 0.5892], ["Si", 0.1675, 0.6659, 0.5469], ["Si", 0.3325, 0.9991, 0.5463], ["Si", 0.1657, 0.1667, 0.546], ["Si", 0.3329, 0.5, 0.5447], ["Si", 0.5006, 0.8339, 0.5463], ["Si", 0.4991, 0.3323, 0.5458], ["Si", 0.6666, 0.6664, 0.5459], ["Si", 0.8328, 0.0005, 0.5463], ["Si", 0.6657, 0.1662, 0.5474], ["Si", 0.833, 0.4994, 0.5468], ["Si", 0.9982, 0.832, 0.5464], ["Si", 0.9996, 0.3326, 0.5472], ["C", 0.1667, 0.5, 0.5321], ["C", 0.3333, 0.8333, 0.5321], ["C", 0.1667, 1.0, 0.5321], ["C", 0.3333, 0.3333, 0.5321], ["C", 0.5, 0.6667, 0.5321], ["C", 0.5, 0.1667, 0.5321], ["C", 0.6667, 0.5, 0.5321], ["C", 0.8333, 0.8333, 0.5321], ["C", 0.6667, 1.0, 0.5321], ["C", 0.8333, 0.3333, 0.5321], ["C", 0.0, 0.6667, 0.5321], ["C", 0.0, 0.1667, 0.5321], ["Si", 0.1667, 0.5, 0.4905], ["Si", 0.3333, 0.8333, 0.4905], ["Si", 0.1667, 1.0, 0.4905], ["Si", 0.3333, 0.3333, 0.4905], ["Si", 0.5, 0.6667, 0.4905], ["Si", 0.5, 0.1667, 0.4905], ["Si", 0.6667, 0.5, 0.4905], ["Si", 0.8333, 0.8333, 0.4905], ["Si", 0.6667, 1.0, 0.4905], ["Si", 0.8333, 0.3333, 0.4905], ["Si", 0.0, 0.6667, 0.4905], ["Si", 0.0, 0.1667, 0.4905], ["C", 0.1667, 0.6667, 0.4767], ["C", 0.3333, 0.0, 0.4767], ["C", 0.1667, 0.1667, 0.4767], ["C", 0.3333, 0.5, 0.4767], ["C", 0.5, 0.8333, 0.4767], ["C", 0.5, 0.3333, 0.4767], ["C", 0.6667, 0.6667, 0.4767], ["C", 0.8333, 0.0, 0.4767], ["C", 0.6667, 0.1667, 0.4767], ["C", 0.8333, 0.5, 0.4767], ["C", 0.0, 0.8333, 0.4767], ["C", 0.0, 0.3333, 0.4767], ["Si", 0.1667, 0.6667, 0.4353], ["Si", 0.3333, 0.0, 0.4353], ["Si", 0.1667, 0.1667, 0.4353], ["Si", 0.3333, 0.5, 0.4353], ["Si", 0.5, 0.8333, 0.4353], ["Si", 0.5, 0.3333, 0.4353], ["Si", 0.6667, 0.6667, 0.4353], ["Si", 0.8333, 0.0, 0.4353], ["Si", 0.6667, 0.1667, 0.4353], ["Si", 0.8333, 0.5, 0.4353], ["Si", 0.0, 0.8333, 0.4353], ["Si", 0.0, 0.3333, 0.4353], ["C", 1.0, 0.5, 0.4216], ["C", 0.1667, 0.8333, 0.4216], ["C", 0.0, 0.0, 0.4216], ["C", 0.1667, 0.3333, 0.4216], ["C", 0.3333, 0.6667, 0.4216], ["C", 0.3333, 0.1667, 0.4216], ["C", 0.5, 0.5, 0.4216], ["C", 0.6667, 0.8333, 0.4216], ["C", 0.5, 1.0, 0.4216], ["C", 0.6667, 0.3333, 0.4216], ["C", 0.8333, 0.6667, 0.4216], ["C", 0.8333, 0.1667, 0.4216], ["Si", 1.0, 0.5, 0.3801], ["Si", 0.1667, 0.8333, 0.3801], ["Si", 0.0, 0.0, 0.3801], ["Si", 0.1667, 0.3333, 0.3801], ["Si", 0.3333, 0.6667, 0.3801], ["Si", 0.3333, 0.1667, 0.3801], ["Si", 0.5, 0.5, 0.3801], ["Si", 0.6667, 0.8333, 0.3801], ["Si", 0.5, 1.0, 0.3801], ["Si", 0.6667, 0.3333, 0.3801], ["Si", 0.8333, 0.6667, 0.3801], ["Si", 0.8333, 0.1667, 0.3801], ["C", 0.1667, 0.6667, 0.3663], ["C", 0.3333, 0.0, 0.3663], ["C", 0.1667, 0.1667, 0.3663], ["C", 0.3333, 0.5, 0.3663], ["C", 0.5, 0.8333, 0.3663], ["C", 0.5, 0.3333, 0.3663], ["C", 0.6667, 0.6667, 0.3663], ["C", 0.8333, 0.0, 0.3663], ["C", 0.6667, 0.1667, 0.3663], ["C", 0.8333, 0.5, 0.3663], ["C", 0.0, 0.8333, 0.3663], ["C", 0.0, 0.3333, 0.3663], ["H", 0.1667, 0.6667, 0.3428], ["H", 0.3333, 0.0, 0.3428], ["H", 0.1667, 0.1667, 0.3428], ["H", 0.3333, 0.5, 0.3428], ["H", 0.5, 0.8333, 0.3428], ["H", 0.5, 0.3333, 0.3428], ["H", 0.6667, 0.6667, 0.3428], ["H", 0.8333, 0.0, 0.3428], ["H", 0.6667, 0.1667, 0.3428], ["H", 0.8333, 0.5, 0.3428], ["H", 0.0, 0.8333, 0.3428], ["H", 0.0, 0.3333, 0.3428], ["Si", 0.0085, 0.505, 0.0033], ["Si", 0.1681, 0.8383, 0.999], ["Si", 0.0047, 0.0033, 0.9987], ["Si", 0.1757, 0.3436, 0.9962], ["Si", 0.3408, 0.6751, 0.9985], ["Si", 0.3387, 0.1761, 0.9998], ["Si", 0.5068, 0.5086, 0.9999], ["Si", 0.6727, 0.8402, 0.9983], ["Si", 0.5005, 0.0062, 0.9982], ["Si", 0.6696, 0.3372, 0.004], ["Si", 0.8368, 0.6713, 0.0035], ["Si", 0.838, 0.172, 0.9985], ["C", 0.1727, 0.6738, 0.0136], ["C", 0.3349, 0.0048, 0.0129], ["C", 0.1697, 0.1729, 0.0123], ["C", 0.3381, 0.5067, 0.013], ["C", 0.5056, 0.8415, 0.0124], ["C", 0.5043, 0.3396, 0.0146], ["C", 0.6717, 0.674, 0.0141], ["C", 0.8387, 0.0062, 0.0126], ["C", 0.6694, 0.1687, 0.0133], ["C", 0.8386, 0.5039, 0.0158], ["C", 0.0035, 0.8379, 0.0141], ["C", 0.0052, 0.3362, 0.013], ["Si", 0.1683, 0.6683, 0.0553], ["Si", 0.3335, 0.0005, 0.0547], ["Si", 0.167, 0.1681, 0.0543], ["Si", 0.3337, 0.5009, 0.0545], ["Si", 0.501, 0.8348, 0.0544], ["Si", 0.4999, 0.3341, 0.0557], ["Si", 0.667, 0.6683, 0.0554], ["Si", 0.8344, 0.0012, 0.0545], ["Si", 0.6668, 0.1658, 0.0552], ["Si", 0.8342, 0.5006, 0.0566], ["Si", 0.001, 0.8348, 0.0555], ["Si", 0.0013, 0.3331, 0.0549], ["C", 0.1667, 0.5, 0.0689], ["C", 0.3333, 0.8333, 0.0689], ["C", 0.1667, 1.0, 0.0689], ["C", 0.3333, 0.3333, 0.0689], ["C", 0.5, 0.6667, 0.0689], ["C", 0.5, 0.1667, 0.0689], ["C", 0.6667, 0.5, 0.0689], ["C", 0.8333, 0.8333, 0.0689], ["C", 0.6667, 1.0, 0.0689], ["C", 0.8333, 0.3333, 0.0689], ["C", 0.0, 0.6667, 0.0689], ["C", 0.0, 0.1667, 0.0689], ["Si", 0.1667, 0.5, 0.1104], ["Si", 0.3333, 0.8333, 0.1104], ["Si", 0.1667, 1.0, 0.1104], ["Si", 0.3333, 0.3333, 0.1104], ["Si", 0.5, 0.6667, 0.1104], ["Si", 0.5, 0.1667, 0.1104], ["Si", 0.6667, 0.5, 0.1104], ["Si", 0.8333, 0.8333, 0.1104], ["Si", 0.6667, 1.0, 0.1104], ["Si", 0.8333, 0.3333, 0.1104], ["Si", 0.0, 0.6667, 0.1104], ["Si", 0.0, 0.1667, 0.1104], ["C", 0.1667, 0.6667, 0.1243], ["C", 0.3333, 0.0, 0.1243], ["C", 0.1667, 0.1667, 0.1243], ["C", 0.3333, 0.5, 0.1243], ["C", 0.5, 0.8333, 0.1243], ["C", 0.5, 0.3333, 0.1243], ["C", 0.6667, 0.6667, 0.1243], ["C", 0.8333, 0.0, 0.1243], ["C", 0.6667, 0.1667, 0.1243], ["C", 0.8333, 0.5, 0.1243], ["C", 0.0, 0.8333, 0.1243], ["C", 0.0, 0.3333, 0.1243], ["Si", 0.1667, 0.6667, 0.1657], ["Si", 0.3333, 0.0, 0.1657], ["Si", 0.1667, 0.1667, 0.1657], ["Si", 0.3333, 0.5, 0.1657], ["Si", 0.5, 0.8333, 0.1657], ["Si", 0.5, 0.3333, 0.1657], ["Si", 0.6667, 0.6667, 0.1657], ["Si", 0.8333, 0.0, 0.1657], ["Si", 0.6667, 0.1667, 0.1657], ["Si", 0.8333, 0.5, 0.1657], ["Si", 0.0, 0.8333, 0.1657], ["Si", 0.0, 0.3333, 0.1657], ["C", 1.0, 0.5, 0.1793], ["C", 0.1667, 0.8333, 0.1793], ["C", 0.0, 0.0, 0.1793], ["C", 0.1667, 0.3333, 0.1793], ["C", 0.3333, 0.6667, 0.1793], ["C", 0.3333, 0.1667, 0.1793], ["C", 0.5, 0.5, 0.1793], ["C", 0.6667, 0.8333, 0.1793], ["C", 0.5, 1.0, 0.1793], ["C", 0.6667, 0.3333, 0.1793], ["C", 0.8333, 0.6667, 0.1793], ["C", 0.8333, 0.1667, 0.1793], ["Si", 1.0, 0.5, 0.2209], ["Si", 0.1667, 0.8333, 0.2209], ["Si", 0.0, 0.0, 0.2209], ["Si", 0.1667, 0.3333, 0.2209], ["Si", 0.3333, 0.6667, 0.2209], ["Si", 0.3333, 0.1667, 0.2209], ["Si", 0.5, 0.5, 0.2209], ["Si", 0.6667, 0.8333, 0.2209], ["Si", 0.5, 1.0, 0.2209], ["Si", 0.6667, 0.3333, 0.2209], ["Si", 0.8333, 0.6667, 0.2209], ["Si", 0.8333, 0.1667, 0.2209], ["C", 0.1667, 0.6667, 0.2347], ["C", 0.3333, 0.0, 0.2347], ["C", 0.1667, 0.1667, 0.2347], ["C", 0.3333, 0.5, 0.2347], ["C", 0.5, 0.8333, 0.2347], ["C", 0.5, 0.3333, 0.2347], ["C", 0.6667, 0.6667, 0.2347], ["C", 0.8333, 0.0, 0.2347], ["C", 0.6667, 0.1667, 0.2347], ["C", 0.8333, 0.5, 0.2347], ["C", 0.0, 0.8333, 0.2347], ["C", 0.0, 0.3333, 0.2347], ["H", 0.1667, 0.6667, 0.2582], ["H", 0.3333, 0.0, 0.2582], ["H", 0.1667, 0.1667, 0.2582], ["H", 0.3333, 0.5, 0.2582], ["H", 0.5, 0.8333, 0.2582], ["H", 0.5, 0.3333, 0.2582], ["H", 0.6667, 0.6667, 0.2582], ["H", 0.8333, 0.0, 0.2582], ["H", 0.6667, 0.1667, 0.2582], ["H", 0.8333, 0.5, 0.2582], ["H", 0.0, 0.8333, 0.2582], ["H", 0.0, 0.3333, 0.2582], ["Y", 0.8113, 0.3173, 0.6688], ["Y", 0.8273, 0.5791, 0.7341], ["O", 0.3929, 0.5852, 0.9052], ["O", 0.6971, 0.3571, 0.9672], ["O", 0.5436, 0.8432, 0.7156], ["O", 0.6812, 0.8314, 0.6366], ["Y", 0.4179, 0.4206, 0.7164], ["O", 0.0494, 0.3464, 0.9001], ["O", 0.8436, 0.6473, 0.9666], ["N", 0.1785, 0.356, 0.9585], ["Si", 0.0649, 0.372, 0.8642], ["O", 0.0009, 0.4972, 0.6396], ["N", 0.6452, 0.3486, 0.6402], ["Y", 0.2223, 0.8282, 0.8569], ["O", 0.6475, 0.8118, 0.8674], ["Y", 0.3935, 0.3752, 0.9311], ["O", 0.9712, 0.3019, 0.698], ["O", 0.7575, 0.4991, 0.8127], ["O", 0.2268, 0.5934, 0.7075], ["Y", 0.6156, 0.9405, 0.6665], ["Y", 0.0086, 0.8552, 0.6702], ["O", 0.3005, 0.0673, 0.8474], ["Y", 0.0081, 0.1583, 0.9331], ["Y", 0.7093, 0.803, 0.7343], ["Y", 0.5685, 0.5358, 0.791], ["N", 0.2209, 0.3631, 0.6387], ["O", 0.4058, 0.213, 0.7184], ["Y", 0.0664, 0.4214, 0.7375], ["O", 0.9206, 0.7489, 0.7731], ["O", 0.158, 0.8417, 0.963], ["O", 0.4753, 0.02, 0.7665], ["O", 0.7009, 0.6213, 0.9108], ["N", 0.6094, 0.5432, 0.7436], ["Y", 0.3159, 0.8079, 0.7282], ["N", 0.4105, 0.8159, 0.8341], ["O", 0.1682, 0.3067, 0.8513], ["O", 0.5811, 0.5377, 0.8438], ["O", 0.6805, 0.8413, 0.963], ["Si", 0.8223, 0.8651, 0.867], ["O", 0.158, 0.5502, 0.856], ["O", 0.4971, 0.0263, 0.9618], ["N", 0.3766, 0.6532, 0.6388], ["O", 0.3518, 0.1936, 0.9643], ["Y", 0.6115, 0.7874, 0.9192], ["Si", 0.844, 0.5012, 0.9566], ["O", 0.0484, 0.3872, 0.7925], ["Y", 0.5125, 0.2848, 0.8503], ["O", 0.7584, 0.487, 0.6891], ["Y", 0.1106, 0.0736, 0.738], ["Y", 0.1213, 0.0735, 0.8712], ["O", 0.7606, 0.4801, 0.8685], ["O", 0.9009, 0.0173, 0.8473], ["O", 0.8038, 0.3602, 0.7537], ["Y", 0.0401, 0.1927, 0.6642], ["Y", 0.2043, 0.6676, 0.6622], ["O", 0.5193, 0.5144, 0.965], ["Y", 0.3985, 0.0948, 0.6706], ["Si", 0.6992, 0.4725, 0.902], ["N", 0.5521, 0.3057, 0.9059], ["Y", 0.3005, 0.0159, 0.9335], ["N", 0.8888, 0.936, 0.9012], ["Y", 0.3222, 0.0592, 0.7975], ["Si", 0.0846, 0.778, 0.7741], ["O", 0.615, 0.1369, 0.693], ["Y", 0.1925, 0.5388, 0.9316], ["Y", 0.2039, 0.3077, 0.7994], ["O", 0.9949, 0.9956, 0.6366], ["O", 0.4187, 0.2967, 0.8036], ["Y", 0.7076, 0.0631, 0.856], ["O", 0.8939, 0.0, 0.7525], ["O", 0.1502, 0.8068, 0.8086], ["O", 0.0034, 0.9899, 0.9626], ["O", 0.3638, 0.5458, 0.8056], ["N", 0.5158, 0.5027, 0.6704], ["N", 0.8706, 0.764, 0.846], ["Y", 0.665, 0.1777, 0.9326], ["O", 0.1058, 0.0687, 0.6916], ["O", 0.2343, 0.8646, 0.6911], ["Y", 0.5521, 0.9038, 0.794], ["O", 0.7601, 0.0689, 0.8056], ["O", 0.6098, 0.177, 0.8316], ["O", 0.3394, 0.6859, 0.9631], ["O", 0.6315, 0.0143, 0.9029], ["Y", 0.9535, 0.8046, 0.9272], ["Y", 0.8159, 0.3082, 0.8031], ["N", 0.4667, 0.9736, 0.6403], ["O", 0.8743, 0.7774, 0.7098], ["O", 0.2101, 0.3217, 0.7474], ["O", 0.1374, 0.8106, 0.637], ["O", 0.9941, 0.5076, 0.9659], ["N", 0.1499, 0.8756, 0.8986], ["O", 0.8438, 0.489, 0.9213], ["O", 0.3144, 0.1552, 0.6359], ["O", 0.1237, 0.079, 0.7944], ["O", 0.8365, 0.1779, 0.9619], ["Si", 0.67, 0.497, 0.6595], ["O", 0.8027, 0.6458, 0.64], ["Y", 0.589, 0.2008, 0.7351], ["Y", 0.4258, 0.6272, 0.8543], ["Y", 0.8853, 0.9321, 0.7989], ["N", 0.1203, 0.6511, 0.7602], ["O", 0.1939, 0.9295, 0.7564], ["O", 0.2102, 0.1709, 0.9122], ["Y", 0.1975, 0.6131, 0.8048], ["Si", 0.4012, 0.503, 0.6432], ["Si", 0.7585, 0.5865, 0.8423], ["N", 0.8256, 0.1505, 0.6419], ["O", 0.655, 0.7749, 0.7844], ["O", 0.9025, 0.2948, 0.8503]]}, "structure_after_r2scan": {"lattice_angstrom": [[9.228, 5.328, 0.0], [-9.228, 5.328, 0.0], [0.0, 0.0, 45.6]], "sites_fractional": [["Si", 0.0004, 0.4968, 0.603], ["Si", 0.1602, 0.8292, 0.6012], ["Si", 0.9949, 0.9957, 0.6011], ["Si", 0.1698, 0.3321, 0.6013], ["Si", 0.3446, 0.6675, 0.6013], ["Si", 0.325, 0.1591, 0.6012], ["Si", 0.4991, 0.4951, 0.5921], ["Si", 0.6684, 0.833, 0.6013], ["Si", 0.4903, 0.9913, 0.6033], ["Si", 0.6613, 0.3299, 0.6029], ["Si", 0.8271, 0.6591, 0.6021], ["Si", 0.8284, 0.1599, 0.604], ["C", 0.1696, 0.6641, 0.589], ["C", 0.3272, 0.9949, 0.5872], ["C", 0.1624, 0.1631, 0.5871], ["C", 0.3327, 0.4979, 0.5856], ["C", 0.5025, 0.8329, 0.5868], ["C", 0.4954, 0.3266, 0.5867], ["C", 0.6657, 0.6637, 0.5869], ["C", 0.8321, 0.9983, 0.587], ["C", 0.6616, 0.1629, 0.5892], ["C", 0.8324, 0.4965, 0.5885], ["C", 0.9926, 0.8271, 0.5878], ["C", 0.9992, 0.3302, 0.589], ["Si", 0.1677, 0.6666, 0.5467], ["Si", 0.3321, 0.9988, 0.5462], ["Si", 0.1649, 0.1654, 0.546], ["Si", 0.3327, 0.4997, 0.5443], ["Si", 0.5006, 0.8343, 0.546], ["Si", 0.4992, 0.3311, 0.5449], ["Si", 0.6675, 0.6672, 0.5449], ["Si", 0.833, 0.0006, 0.5462], ["Si", 0.6659, 0.1658, 0.5472], ["Si", 0.834, 0.4993, 0.5466], ["Si", 0.9984, 0.8319, 0.5462], ["Si", 0.999, 0.3319, 0.5469], ["C", 0.1667, 0.5, 0.5321], ["C", 0.3333, 0.8333, 0.5321], ["C", 0.1667, 1.0, 0.5321], ["C", 0.3333, 0.3333, 0.5321], ["C", 0.5, 0.6667, 0.5321], ["C", 0.5, 0.1667, 0.5321], ["C", 0.6667, 0.5, 0.5321], ["C", 0.8333, 0.8333, 0.5321], ["C", 0.6667, 1.0, 0.5321], ["C", 0.8333, 0.3333, 0.5321], ["C", 0.0, 0.6667, 0.5321], ["C", 0.0, 0.1667, 0.5321], ["Si", 0.1667, 0.5, 0.4905], ["Si", 0.3333, 0.8333, 0.4905], ["Si", 0.1667, 1.0, 0.4905], ["Si", 0.3333, 0.3333, 0.4905], ["Si", 0.5, 0.6667, 0.4905], ["Si", 0.5, 0.1667, 0.4905], ["Si", 0.6667, 0.5, 0.4905], ["Si", 0.8333, 0.8333, 0.4905], ["Si", 0.6667, 1.0, 0.4905], ["Si", 0.8333, 0.3333, 0.4905], ["Si", 0.0, 0.6667, 0.4905], ["Si", 0.0, 0.1667, 0.4905], ["C", 0.1667, 0.6667, 0.4767], ["C", 0.3333, 0.0, 0.4767], ["C", 0.1667, 0.1667, 0.4767], ["C", 0.3333, 0.5, 0.4767], ["C", 0.5, 0.8333, 0.4767], ["C", 0.5, 0.3333, 0.4767], ["C", 0.6667, 0.6667, 0.4767], ["C", 0.8333, 0.0, 0.4767], ["C", 0.6667, 0.1667, 0.4767], ["C", 0.8333, 0.5, 0.4767], ["C", 0.0, 0.8333, 0.4767], ["C", 0.0, 0.3333, 0.4767], ["Si", 0.1667, 0.6667, 0.4353], ["Si", 0.3333, 0.0, 0.4353], ["Si", 0.1667, 0.1667, 0.4353], ["Si", 0.3333, 0.5, 0.4353], ["Si", 0.5, 0.8333, 0.4353], ["Si", 0.5, 0.3333, 0.4353], ["Si", 0.6667, 0.6667, 0.4353], ["Si", 0.8333, 0.0, 0.4353], ["Si", 0.6667, 0.1667, 0.4353], ["Si", 0.8333, 0.5, 0.4353], ["Si", 0.0, 0.8333, 0.4353], ["Si", 0.0, 0.3333, 0.4353], ["C", 1.0, 0.5, 0.4216], ["C", 0.1667, 0.8333, 0.4216], ["C", 0.0, 0.0, 0.4216], ["C", 0.1667, 0.3333, 0.4216], ["C", 0.3333, 0.6667, 0.4216], ["C", 0.3333, 0.1667, 0.4216], ["C", 0.5, 0.5, 0.4216], ["C", 0.6667, 0.8333, 0.4216], ["C", 0.5, 1.0, 0.4216], ["C", 0.6667, 0.3333, 0.4216], ["C", 0.8333, 0.6667, 0.4216], ["C", 0.8333, 0.1667, 0.4216], ["Si", 1.0, 0.5, 0.3801], ["Si", 0.1667, 0.8333, 0.3801], ["Si", 0.0, 0.0, 0.3801], ["Si", 0.1667, 0.3333, 0.3801], ["Si", 0.3333, 0.6667, 0.3801], ["Si", 0.3333, 0.1667, 0.3801], ["Si", 0.5, 0.5, 0.3801], ["Si", 0.6667, 0.8333, 0.3801], ["Si", 0.5, 1.0, 0.3801], ["Si", 0.6667, 0.3333, 0.3801], ["Si", 0.8333, 0.6667, 0.3801], ["Si", 0.8333, 0.1667, 0.3801], ["C", 0.1667, 0.6667, 0.3663], ["C", 0.3333, 0.0, 0.3663], ["C", 0.1667, 0.1667, 0.3663], ["C", 0.3333, 0.5, 0.3663], ["C", 0.5, 0.8333, 0.3663], ["C", 0.5, 0.3333, 0.3663], ["C", 0.6667, 0.6667, 0.3663], ["C", 0.8333, 0.0, 0.3663], ["C", 0.6667, 0.1667, 0.3663], ["C", 0.8333, 0.5, 0.3663], ["C", 0.0, 0.8333, 0.3663], ["C", 0.0, 0.3333, 0.3663], ["H", 0.1667, 0.6667, 0.3428], ["H", 0.3333, 0.0, 0.3428], ["H", 0.1667, 0.1667, 0.3428], ["H", 0.3333, 0.5, 0.3428], ["H", 0.5, 0.8333, 0.3428], ["H", 0.5, 0.3333, 0.3428], ["H", 0.6667, 0.6667, 0.3428], ["H", 0.8333, 0.0, 0.3428], ["H", 0.6667, 0.1667, 0.3428], ["H", 0.8333, 0.5, 0.3428], ["H", 0.0, 0.8333, 0.3428], ["H", 0.0, 0.3333, 0.3428], ["Si", 0.0044, 0.503, 0.0027], ["Si", 0.1677, 0.8381, 0.9987], ["Si", 0.002, 0.0004, 0.9994], ["Si", 0.1719, 0.3395, 0.9964], ["Si", 0.3381, 0.6718, 0.998], ["Si", 0.3355, 0.173, 0.9997], ["Si", 0.5029, 0.5067, 1.0], ["Si", 0.6706, 0.8383, 0.9987], ["Si", 0.4984, 0.0037, 0.9986], ["Si", 0.6659, 0.3336, 0.0038], ["Si", 0.8335, 0.6683, 0.0032], ["Si", 0.8361, 0.1694, 0.9991], ["C", 0.1702, 0.6716, 0.0129], ["C", 0.3336, 0.0035, 0.0131], ["C", 0.1675, 0.1702, 0.0126], ["C", 0.3349, 0.5042, 0.013], ["C", 0.5025, 0.8383, 0.0123], ["C", 0.5017, 0.3377, 0.0143], ["C", 0.6692, 0.6715, 0.0141], ["C", 0.8367, 0.0039, 0.0131], ["C", 0.6677, 0.1668, 0.0135], ["C", 0.8354, 0.5015, 0.0154], ["C", 0.0011, 0.8346, 0.0139], ["C", 0.0029, 0.3355, 0.013], ["Si", 0.168, 0.6679, 0.0549], ["Si", 0.3331, 0.0002, 0.0547], ["Si", 0.1666, 0.1677, 0.0544], ["Si", 0.333, 0.5004, 0.0544], ["Si", 0.5003, 0.8341, 0.0543], ["Si", 0.4994, 0.3338, 0.0555], ["Si", 0.6667, 0.6679, 0.0554], ["Si", 0.834, 0.0008, 0.0547], ["Si", 0.6665, 0.1655, 0.0553], ["Si", 0.8337, 0.5001, 0.0565], ["Si", 0.0005, 0.8341, 0.0554], ["Si", 0.0011, 0.3331, 0.0548], ["C", 0.1667, 0.5, 0.0689], ["C", 0.3333, 0.8333, 0.0689], ["C", 0.1667, 1.0, 0.0689], ["C", 0.3333, 0.3333, 0.0689], ["C", 0.5, 0.6667, 0.0689], ["C", 0.5, 0.1667, 0.0689], ["C", 0.6667, 0.5, 0.0689], ["C", 0.8333, 0.8333, 0.0689], ["C", 0.6667, 1.0, 0.0689], ["C", 0.8333, 0.3333, 0.0689], ["C", 0.0, 0.6667, 0.0689], ["C", 0.0, 0.1667, 0.0689], ["Si", 0.1667, 0.5, 0.1104], ["Si", 0.3333, 0.8333, 0.1104], ["Si", 0.1667, 1.0, 0.1104], ["Si", 0.3333, 0.3333, 0.1104], ["Si", 0.5, 0.6667, 0.1104], ["Si", 0.5, 0.1667, 0.1104], ["Si", 0.6667, 0.5, 0.1104], ["Si", 0.8333, 0.8333, 0.1104], ["Si", 0.6667, 1.0, 0.1104], ["Si", 0.8333, 0.3333, 0.1104], ["Si", 0.0, 0.6667, 0.1104], ["Si", 0.0, 0.1667, 0.1104], ["C", 0.1667, 0.6667, 0.1243], ["C", 0.3333, 0.0, 0.1243], ["C", 0.1667, 0.1667, 0.1243], ["C", 0.3333, 0.5, 0.1243], ["C", 0.5, 0.8333, 0.1243], ["C", 0.5, 0.3333, 0.1243], ["C", 0.6667, 0.6667, 0.1243], ["C", 0.8333, 0.0, 0.1243], ["C", 0.6667, 0.1667, 0.1243], ["C", 0.8333, 0.5, 0.1243], ["C", 0.0, 0.8333, 0.1243], ["C", 0.0, 0.3333, 0.1243], ["Si", 0.1667, 0.6667, 0.1657], ["Si", 0.3333, 0.0, 0.1657], ["Si", 0.1667, 0.1667, 0.1657], ["Si", 0.3333, 0.5, 0.1657], ["Si", 0.5, 0.8333, 0.1657], ["Si", 0.5, 0.3333, 0.1657], ["Si", 0.6667, 0.6667, 0.1657], ["Si", 0.8333, 0.0, 0.1657], ["Si", 0.6667, 0.1667, 0.1657], ["Si", 0.8333, 0.5, 0.1657], ["Si", 0.0, 0.8333, 0.1657], ["Si", 0.0, 0.3333, 0.1657], ["C", 1.0, 0.5, 0.1793], ["C", 0.1667, 0.8333, 0.1793], ["C", 0.0, 0.0, 0.1793], ["C", 0.1667, 0.3333, 0.1793], ["C", 0.3333, 0.6667, 0.1793], ["C", 0.3333, 0.1667, 0.1793], ["C", 0.5, 0.5, 0.1793], ["C", 0.6667, 0.8333, 0.1793], ["C", 0.5, 1.0, 0.1793], ["C", 0.6667, 0.3333, 0.1793], ["C", 0.8333, 0.6667, 0.1793], ["C", 0.8333, 0.1667, 0.1793], ["Si", 1.0, 0.5, 0.2209], ["Si", 0.1667, 0.8333, 0.2209], ["Si", 0.0, 0.0, 0.2209], ["Si", 0.1667, 0.3333, 0.2209], ["Si", 0.3333, 0.6667, 0.2209], ["Si", 0.3333, 0.1667, 0.2209], ["Si", 0.5, 0.5, 0.2209], ["Si", 0.6667, 0.8333, 0.2209], ["Si", 0.5, 1.0, 0.2209], ["Si", 0.6667, 0.3333, 0.2209], ["Si", 0.8333, 0.6667, 0.2209], ["Si", 0.8333, 0.1667, 0.2209], ["C", 0.1667, 0.6667, 0.2347], ["C", 0.3333, 0.0, 0.2347], ["C", 0.1667, 0.1667, 0.2347], ["C", 0.3333, 0.5, 0.2347], ["C", 0.5, 0.8333, 0.2347], ["C", 0.5, 0.3333, 0.2347], ["C", 0.6667, 0.6667, 0.2347], ["C", 0.8333, 0.0, 0.2347], ["C", 0.6667, 0.1667, 0.2347], ["C", 0.8333, 0.5, 0.2347], ["C", 0.0, 0.8333, 0.2347], ["C", 0.0, 0.3333, 0.2347], ["H", 0.1667, 0.6667, 0.2582], ["H", 0.3333, 0.0, 0.2582], ["H", 0.1667, 0.1667, 0.2582], ["H", 0.3333, 0.5, 0.2582], ["H", 0.5, 0.8333, 0.2582], ["H", 0.5, 0.3333, 0.2582], ["H", 0.6667, 0.6667, 0.2582], ["H", 0.8333, 0.0, 0.2582], ["H", 0.6667, 0.1667, 0.2582], ["H", 0.8333, 0.5, 0.2582], ["H", 0.0, 0.8333, 0.2582], ["H", 0.0, 0.3333, 0.2582], ["Y", 0.8192, 0.3248, 0.668], ["Y", 0.7998, 0.5531, 0.7351], ["O", 0.3666, 0.5638, 0.9054], ["O", 0.6898, 0.3485, 0.9669], ["O", 0.5365, 0.8731, 0.7212], ["O", 0.68, 0.8289, 0.6361], ["Y", 0.4026, 0.3678, 0.7173], ["O", 0.026, 0.3269, 0.9002], ["O", 0.8352, 0.6412, 0.966], ["N", 0.1711, 0.3459, 0.9585], ["Si", 0.0381, 0.3477, 0.8641], ["O", 0.0064, 0.5015, 0.6395], ["N", 0.6479, 0.3465, 0.6398], ["Y", 0.2087, 0.8128, 0.857], ["O", 0.6265, 0.7834, 0.871], ["Y", 0.3871, 0.3694, 0.9314], ["O", 0.962, 0.2876, 0.6986], ["O", 0.7305, 0.4742, 0.8125], ["O", 0.2135, 0.5922, 0.7063], ["Y", 0.6258, 0.9499, 0.6649], ["Y", 0.0097, 0.8557, 0.671], ["O", 0.2754, 0.0459, 0.8458], ["Y", 0.9999, 0.1462, 0.9335], ["Y", 0.6801, 0.7848, 0.7354], ["Y", 0.5411, 0.5117, 0.7906], ["N", 0.2131, 0.3552, 0.6385], ["O", 0.4356, 0.1887, 0.7187], ["Y", 0.0624, 0.4089, 0.7369], ["O", 0.896, 0.7294, 0.7734], ["O", 0.1624, 0.8472, 0.9627], ["O", 0.4394, 0.9806, 0.7687], ["O", 0.6372, 0.565, 0.9111], ["N", 0.5849, 0.5293, 0.7424], ["Y", 0.2889, 0.7992, 0.7298], ["N", 0.4039, 0.8051, 0.8388], ["O", 0.141, 0.2827, 0.8508], ["O", 0.5531, 0.5129, 0.8431], ["O", 0.6792, 0.8409, 0.9634], ["Si", 0.8015, 0.8403, 0.869], ["O", 0.1316, 0.5252, 0.8552], ["O", 0.4962, 0.0228, 0.9624], ["N", 0.3757, 0.651, 0.6386], ["O", 0.3457, 0.1881, 0.9641], ["Y", 0.5861, 0.7553, 0.9225], ["Si", 0.8327, 0.4938, 0.9559], ["O", 0.0235, 0.36, 0.7912], ["Y", 0.4861, 0.2604, 0.8499], ["O", 0.7576, 0.497, 0.688], ["Y", 0.0529, 0.0199, 0.7385], ["Y", 0.1012, 0.0556, 0.8714], ["O", 0.73, 0.453, 0.8683], ["O", 0.8705, 0.992, 0.8489], ["O", 0.7742, 0.3295, 0.7536], ["Y", 0.0345, 0.1856, 0.6647], ["Y", 0.2088, 0.6816, 0.6616], ["O", 0.5107, 0.515, 0.9649], ["Y", 0.4088, 0.0952, 0.6697], ["Si", 0.6715, 0.4391, 0.9022], ["N", 0.5338, 0.2658, 0.9064], ["Y", 0.3139, 0.0238, 0.9314], ["N", 0.8818, 0.9115, 0.9021], ["Y", 0.2977, 0.0394, 0.7961], ["Si", 0.058, 0.7527, 0.7747], ["O", 0.63, 0.1383, 0.6885], ["Y", 0.1767, 0.5231, 0.9324], ["Y", 0.1801, 0.2828, 0.7985], ["O", 0.9949, 0.9935, 0.637], ["O", 0.3907, 0.2748, 0.8032], ["Y", 0.6683, 0.0263, 0.8569], ["O", 0.8513, 0.9815, 0.7544], ["O", 0.1299, 0.7841, 0.8085], ["O", 0.0002, 0.9863, 0.9634], ["O", 0.3381, 0.5305, 0.8046], ["N", 0.5046, 0.4882, 0.6662], ["N", 0.8431, 0.7386, 0.8464], ["Y", 0.6664, 0.1621, 0.933], ["O", 0.1069, 0.07, 0.6931], ["O", 0.2268, 0.8656, 0.6909], ["Y", 0.5167, 0.8658, 0.7956], ["O", 0.7249, 0.0364, 0.8063], ["O", 0.5832, 0.1541, 0.8317], ["O", 0.3353, 0.6763, 0.9622], ["O", 0.6175, 0.9907, 0.9047], ["Y", 0.97, 0.8068, 0.9299], ["Y", 0.7869, 0.2768, 0.8039], ["N", 0.463, 0.9629, 0.6399], ["O", 0.8751, 0.7897, 0.7129], ["O", 0.2011, 0.2997, 0.7466], ["O", 0.1346, 0.8136, 0.6366], ["O", 0.9855, 0.504, 0.9651], ["N", 0.1531, 0.869, 0.8991], ["O", 0.8277, 0.4809, 0.9206], ["O", 0.3189, 0.1567, 0.6363], ["O", 0.0919, 0.0526, 0.793], ["O", 0.8367, 0.1727, 0.9626], ["Si", 0.6695, 0.4956, 0.6578], ["O", 0.7998, 0.6449, 0.6392], ["Y", 0.5969, 0.1312, 0.734], ["Y", 0.4042, 0.6048, 0.8561], ["Y", 0.8543, 0.9084, 0.8011], ["N", 0.0885, 0.6242, 0.7601], ["O", 0.1653, 0.903, 0.756], ["O", 0.2015, 0.1615, 0.9113], ["Y", 0.1623, 0.5799, 0.8056], ["Si", 0.3741, 0.4973, 0.6472], ["Si", 0.7308, 0.5618, 0.8422], ["N", 0.8276, 0.1528, 0.6413], ["O", 0.6297, 0.7486, 0.785], ["O", 0.8762, 0.2694, 0.8501]]}, "definitions": "The barrier for holes is the channel's valence edge less the insulator's, and that for electrons is the insulator's conduction edge less the channel's. By our own rule, the glass's valence edge passes over one filled level for every 20 anions, which in oxides usually puts it 0.2 to 0.7 eV under the highest, and with nitrogen can put it further. Its conduction edge passes over up to as many empty levels that are spread over fewer than ten atoms.", "run_times": ["r²SCAN and HSE06 on the channel's crystal (8 atoms): 8 s on 16 vCPUs (Intel Xeon).", "melt, quench and vibrations of the glass with PET-MAD, 6 runs (103 atoms): 1,807 to 1,967 s each on 4 vCPUs (AMD EPYC).", "r²SCAN relaxation of the glass in the DFT code, 6 runs (103 atoms): 127 to 944 s each on 16 vCPUs (AMD EPYC).", "levels of the glass in the DFT code, once with HSE06 and twice with dielectric-dependent PBE0, 6 runs (103 atoms): 191 to 535 s each on 16 vCPUs (AMD EPYC, Intel Xeon).", "melt and quench of the insulator on the channel with PET-MAD, 10 runs (277 atoms): 583 to 3,719 s each on 16 vCPUs (AMD EPYC, Intel Xeon).", "r²SCAN relaxation of the stack in the DFT code, 10 runs (373 atoms): 190 to 739 s each on 16 vCPUs (AMD EPYC, Intel Xeon)."]}